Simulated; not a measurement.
{"formula": "LaMg8Zn4", "space_group": "I4/mmm", "property": "electron–phonon coupling and superconductivity", "method": {"name": "Harmonic phonons and their coupling to the electrons by linear response in r²SCAN, without spin–orbit coupling, and then the isotropic Eliashberg equations, with an assumed μ* of 0.13, the conventional value (arXiv:cond-mat/9604124), which we take at the phonons' root mean square energy", "program": "dft", "known_error": "In our tests on 39 superconductors it gave 0.3 to 5.5 times the measured transition temperature, and typically 1.3 times, on 20 its λ was typically 1.5 times the value inferred from experiment, and a few metals that hardly superconduct, or don't, got transitions of up to 12 K."}, "notes": ["The mesh of phonons stands for a supercell 11 Å wide. The electrons' smearing of 0.4 eV, with which the phonons were calculated, can hide a weak charge-density wave. For the sums over the Fermi surface, the phonons and their coupling were interpolated onto a much denser mesh.", "A transition temperature of zero means that none was found down to 0.1 K."], "caution": "Some of these results are doubtful; see the notes after them.", "values": {"electron_phonon_coupling_lambda": 0.25, "lambda_by_the_element_that_moves": {"La": 0.03, "Mg": 0.1, "Zn": 0.11}, "three_lowest_branches_share_of_lambda_percent": 22, "most_strongly_coupled_share_of_the_zone_that_gives_half_of_lambda_percent": 45, "superconducting_temperature_K": 0.0, "superconducting_temperature_at_other_mu_star_K": {"0.10": 0, "0.16": 0}, "superconducting_temperature_anisotropic_K": 0.0, "sommerfeld_coefficient_with_phonon_enhancement_mJ_per_K2_per_mol_of_formula_units": 11, "states_of_both_spins_at_fermi_level_per_eV_per_atom": 0.28, "plasma_energy_eV": 4.5, "root_mean_square_fermi_speed_1e6_m_per_s": 0.75, "coupling_weighted_logarithmic_mean_phonon_energy_meV": 14, "coupling_weighted_root_mean_square_phonon_energy_meV": 19, "lambda_times_mean_square_phonon_energy_meV2": 88, "phonon_energy_below_which_half_of_lambda_lies_meV": 13, "highest_phonon_energy_meV": 37}, "structure": {"cell": {"a": 9.772, "c": 5.535}, "sites": [["La", "2a", 0, 0, 0], ["Mg", "8i", 0.3478, 0, 0], ["Mg", "8j", 0.2835, 0.5, 0], ["Zn", "8f", 0.25, 0.25, 0.25]], "relaxed_in": "r²SCAN", "starting_structure": "a calculated one from the Alexandria database"}, "ground_state": {"method": "r²SCAN", "program": "dft", "energy_above_hull_meV_per_atom": 0, "magnetic_order": "none"}, "notes_on_the_results": {"notes": ["The density of states is averaged over much less than 0.1 eV, and a mean over that range differs from it.", "With an eighth of the points on the mesh for the Fermi surface, λ comes out within 1%. The full mesh's density of states is within 3% of the converged one. The phonons' own mesh wasn't refined."]}, "run_times": {"this_property": ["r²SCAN single point, 2 runs (13 atoms): 8 s (32 k-points) and 25 s (360 k-points) on 4 vCPUs (Intel Xeon).", "r²SCAN relaxation (13 atoms, 160 k-points, 4 steps): 7 s on 16 vCPUs (Intel Xeon).", "r²SCAN DFPT electron–phonon coupling with its ground state, Boltzmann resistivity and Eliashberg equations (13 atoms, 6×6×6 k-mesh, 2×2×2 q-mesh, 16×16×16 fine k- and q-mesh): 41 min on 60 vCPUs (Intel Xeon).", "Together these used 41 vCPU-hours."]}}